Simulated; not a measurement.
{"formula": "Y4Al2O9", "space_group": "P2_1/c", "property": "electric field gradients and quadrupole couplings", "method": {"name": "r²SCAN", "program": "dft", "known_error": "In our tests on 74 crystals, 83 quadrupole couplings of various elements lay typically 10% from the measured ones, and within 25% four times in five, though small ones can be far off."}, "notes": ["The gradients are for atoms at rest. Vzz is the tensor's principal value of largest size. A coupling is the size of eQVzz/h, for the isotope's tabulated quadrupole moment Q (Stone, IAEA, INDC(NDS)-0833, 2021). A site's number counts its element's sites in the structure's order.", "The remaining notes are on the crystal's structure and ground state.", "The gap in r²SCAN is typically 20 to 30% too narrow, by our tests."], "caution": "Some of these results are doubtful; see the notes after them.", "structure": {"cell": {"a": 7.373, "b": 10.47, "c": 11.136, "beta": 108.53}, "sites": [["Y", "4e", 0.0232, 0.0956, 0.3064], ["Y", "4e", 0.1624, 0.621, 0.5845], ["Y", "4e", 0.3394, 0.1272, 0.9382], ["Y", "4e", 0.476, 0.6098, 0.2146], ["Al", "4e", 0.217, 0.1798, 0.6277], ["Al", "4e", 0.3459, 0.6777, 0.886], ["O", "4e", 0.0738, 0.2349, 0.4807], ["O", "4e", 0.0777, 0.506, 0.3932], ["O", "4e", 0.2115, 0.0171, 0.653], ["O", "4e", 0.2107, 0.7366, 0.2526], ["O", "4e", 0.2309, 0.2387, 0.2687], ["O", "4e", 0.304, 0.5185, 0.8389], ["O", "4e", 0.3628, 0.731, 0.0378], ["O", "4e", 0.4334, 0.2391, 0.6163], ["O", "4e", 0.436, 0.5074, 0.608]], "relaxed_in": "r²SCAN", "starting_structure": "a measured one from the Crystallography Open Database"}, "values": {"sites": {"Y1": {"Vzz_1e21_V_per_m2": 10.4, "asymmetry": 0.82}, "Y2": {"Vzz_1e21_V_per_m2": 10.8, "asymmetry": 0.4}, "Y3": {"Vzz_1e21_V_per_m2": -7.01, "asymmetry": 0.31}, "Y4": {"Vzz_1e21_V_per_m2": -7.44, "asymmetry": 0.52}, "Al1": {"Vzz_1e21_V_per_m2": 2.7, "asymmetry": 0.43, "Vzz_axis": "at 82° to its shortest bond (to O)", "isotope": "27Al", "quadrupole_coupling_size_MHz": 9.55, "highest_NQR_line_MHz": 2.77}, "Al2": {"Vzz_1e21_V_per_m2": 2.58, "asymmetry": 0.76, "Vzz_axis": "at 66° to its shortest bond (to O)", "isotope": "27Al", "quadrupole_coupling_size_MHz": 9.16, "highest_NQR_line_MHz": 2.52}, "O1": {"Vzz_1e21_V_per_m2": -1.85, "asymmetry": 0.8, "isotope": "17O", "quadrupole_coupling_size_MHz": 1.15, "highest_NQR_line_MHz": 0.313}, "O2": {"Vzz_1e21_V_per_m2": 0.89, "asymmetry": 0.91, "isotope": "17O", "quadrupole_coupling_size_MHz": 0.553, "highest_NQR_line_MHz": 0.148}, "O3": {"Vzz_1e21_V_per_m2": 1.26, "asymmetry": 0.4, "isotope": "17O", "quadrupole_coupling_size_MHz": 0.78, "highest_NQR_line_MHz": 0.227}, "O4": {"Vzz_1e21_V_per_m2": 1.8, "asymmetry": 0.36, "isotope": "17O", "quadrupole_coupling_size_MHz": 1.12, "highest_NQR_line_MHz": 0.326}, "O5": {"Vzz_1e21_V_per_m2": 2.0, "asymmetry": 0.24, "isotope": "17O", "quadrupole_coupling_size_MHz": 1.24, "highest_NQR_line_MHz": 0.367}, "O6": {"Vzz_1e21_V_per_m2": 1.27, "asymmetry": 0.55, "isotope": "17O", "quadrupole_coupling_size_MHz": 0.788, "highest_NQR_line_MHz": 0.224}, "O7": {"Vzz_1e21_V_per_m2": 2.34, "asymmetry": 0.64, "isotope": "17O", "quadrupole_coupling_size_MHz": 1.45, "highest_NQR_line_MHz": 0.408}, "O8": {"Vzz_1e21_V_per_m2": -1.46, "asymmetry": 0.48, "isotope": "17O", "quadrupole_coupling_size_MHz": 0.905, "highest_NQR_line_MHz": 0.261}, "O9": {"Vzz_1e21_V_per_m2": 1.3, "asymmetry": 0.69, "isotope": "17O", "quadrupole_coupling_size_MHz": 0.806, "highest_NQR_line_MHz": 0.224}}}, "ground_state": {"method": "r²SCAN", "program": "dft", "energy_above_hull_meV_per_atom": 20, "magnetic_order": "none"}, "notes_on_the_results": {"notes": ["By Löwdin's projections, Al1's p orbital along the axis of Vzz holds 0.40 electrons, and the two across it 0.45 each on average; Al2's p orbital along the axis of Vzz holds 0.39 electrons, and the two across it 0.44 each on average. These counts move charge from anions to cations, so they compare only between sites with like neighbours, and to about 0.03 electron. In our tests an imbalance of under 0.2 electron followed the gradient poorly.", "Where the asymmetry is near 1, Vzz's sign and axis say little."]}, "run_times": {"this_property": ["r²SCAN single point with electric field gradients (60 atoms, 48 k-points): 22 s on 16 vCPUs (AMD EPYC).", "r²SCAN single point (60 atoms, 48 k-points): 63 s on 16 vCPUs (Intel Xeon).", "Together these used 23 vCPU-minutes."]}}